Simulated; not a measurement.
{"formula": "FrNbV2O8", "space_group": "P-3m1", "property": "relaxed structure and formation energy", "method": {"name": "r²SCAN+U (U = 1 eV on V)", "program": "dft", "known_error": "On oxides and halides with a U in our tests, it missed measured formation enthalpies by 0.03 eV per atom and volumes by 1% on average."}, "notes": ["DFT took every step of the relaxation. No distortion of lower symmetry was looked for, except any that an order of spins or orbitals brings, so the crystal may be unstable against one.", "The values with spin–orbit coupling rest on a further run, with no atom moved. All the others leave it out.", "The hull is built from a list of measured and predicted phases of these elements, in the same method. Most of those were relaxed by a learned potential and then loosely by DFT, which in a few left the potential's cell as it was.", "The energies of the metals with a U, and of O₂, F₂ and Cl₂, each have a shift that is fitted to measured formation enthalpies.", "A label such as O1 counts that element's sites, in the structure's order.", "The formation energy is relative to bcc Fr (a calculated form, as the solid has never been made), bcc Nb, V's fitted energy and O₂'s fitted energy.", "Nearly all the compounds of Fr from which the hull is built are copies of like elements' compounds, so a missing competing phase is likelier than usual.", "Francium has no stable isotope, so this crystal is radioactive.", "In our tests on oxides, the gap in r²SCAN with a U missed measured ones by 0.5 eV on average, and was about as often too wide as too narrow."], "structure": {"cell": {"a": 5.63, "c": 8.362}, "sites": [["Fr", "1a", 0, 0, 0], ["Nb", "1b", 0, 0, 0.5], ["V", "2d", "1/3", "2/3", 0.2959], ["O", "2d", "1/3", "2/3", 0.1029], ["O", "6i", 0.1637, 0.8363, 0.362]], "relaxed_in": "r²SCAN+U (U = 1 eV on V)", "before_relaxation": {"source": "a guess, made by putting other elements into another crystal's structure, with its cell estimated from like compounds, by learned potentials and a fit to DFT's volumes", "space_group": "P-3m1", "cell": {"a": 5.67, "c": 8.353}, "sites": [["Fr", "1a", 0, 0, 0], ["Nb", "1b", 0, 0, 0.5], ["V", "2d", "1/3", "2/3", 0.2892], ["O", "2d", "1/3", "2/3", 0.0927], ["O", "6i", 0.1641, 0.8359, 0.3579]]}}, "values": {"formation_energy_eV_per_atom": -2.593, "energy_above_hull_meV_per_atom": 0, "band_gap_eV": 2.76, "gap_is_direct": true, "least_direct_gap_eV": 2.76, "density_g_per_cm3": 3.95, "volume_Å3_per_atom": 19.13, "magnetic_order": "none", "formation_energy_with_spin_orbit_eV_per_atom": -2.593, "band_gap_with_spin_orbit_eV": 2.73, "least_direct_gap_with_spin_orbit_eV": 2.73, "dimensions_of_bonding": 3, "is_polar": false, "nearest_neighbours_Å": {"V–O": 1.61, "Nb–O": 1.97, "Fr–O": 3.36}, "neighbours": {"Fr": "12 O (6 at 3.36 and 6 at 3.42 Å)", "Nb": "6 O at 1.97 Å [NbO₆ octahedron]", "V": "4 O (1 at 1.61 and 3 at 1.74 Å) [VO₄ tetrahedron]", "O1": "1 V at 1.61 Å and 3 Fr at 3.36 Å", "O2": "1 V at 1.74 Å, 1 Nb at 1.97 Å (V–O–Nb 163°) and 1 Fr at 3.42 Å"}, "shortest_distances_of_other_pairs_Å": {"Nb–V": 3.67}, "lowest_mixture_of_other_formulas": [{"formula": "Fr3V5O14", "space_group": "P31m", "share_of_atoms": 0.5, "formation_energy_eV_per_atom": -2.394, "structure_is_by_analogy": true}, {"formula": "NbVO5", "space_group": "Pnma", "share_of_atoms": 0.371, "formation_energy_eV_per_atom": -2.678, "structure_is_from": "the Materials Project"}, {"formula": "Fr2Nb4O11", "space_group": "Pnna", "share_of_atoms": 0.129, "formation_energy_eV_per_atom": -2.927, "structure_is_by_analogy": true}], "energy_above_that_mixture_meV_per_atom": -25}, "notes_on_the_results": {"notes": ["Through its 6 O, Nb shares corners with 6 V. Through its 4 O, V shares corners with 3 Nb. That count leaves out Fr.", "Another structure of this formula, one built by analogy with a form of CsNbV₂O₈, in space group P2_1/m, lies 5 meV per atom above the crystal, which counts as a tie, and its volume is about 9% smaller.", "The relaxed crystal is itself among the listed phases, one built by analogy with a form of CsNbV₂O₈.", "No moments survive from a start with parallel spins.", "Occupations of the d shells' natural orbitals, out of 1 for each spin, with U = 1 eV on V: V, 0.37, 0.34 × 2, 0.28 × 2 in both spins.", "The band gap is direct, at Γ."]}, "run_times": {"relaxation_and_ground_state": ["r²SCAN+U single point, 3 runs (12 atoms): from 11 s (36 k-points) to 33 s (48 k-points, spin-polarised) on 4 vCPUs (Intel Xeon), summing to 70 s.", "r²SCAN+U relaxation (12 atoms, 48 k-points, 5 steps): 40 s on 4 vCPUs (Intel Xeon).", "r²SCAN+U single point with band energies, 2 runs (12 atoms, 240 k-points): 23 s (bands at 14 k-points) and 26 s (bands at 38 k-points) on 4 vCPUs (Intel Xeon).", "r²SCAN+U+SOC single point with band energies (12 atoms, 36 k-points, bands at 8 k-points): 26 s on 16 vCPUs (Intel Xeon).", "Together these used 18 vCPU-minutes."]}}